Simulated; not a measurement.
{"what": "The passage of one Y atom through graphene with a divacancy rebuilt as three pentagons and three heptagons.", "series": ["Metals through graphene with a divacancy rebuilt as three pentagons and three heptagons (the metal changes)", "Y through openings in graphene (the opening changes)"], "method": "Plane-wave PAW DFT in our DFT code, with a smooth cutoff about 390 eV, Gaussian smearing of 0.05 eV, a dipole correction and a search for lower electronic states at each minimum and top. Structures, and every value that names no other method, are from r²SCAN+rVV10 on a shifted 2×2 k-mesh, at its own lattice constant. The values of HSE06+rVV10, rev-vdW-DF2, RPBE are single points at those structures, and not their own minima or saddles. HSE06's rVV10 has our DFT code's own fitted damping. RPBE has no dispersion. Each value under energies includes the change that r²SCAN+rVV10 gave on a shifted 4×4 k-mesh. The periodic cell is neutral, with one guest, and the sheet free-standing, with no substrate, metal film or field. Energies are static, with no zero-point or thermal terms, and with collinear spin and no spin–orbit coupling.", "search": "The learned potential PET-MAD-S 1.6 proposed the structures: it dropped the atom on up to ten spots of each face (or of one, where they're alike) and put it at 16 random places in the sheet, all within 2.3 Å of the defect's middle, and relaxed 10 ways through, of which 1 had its minima relaxed in DFT. The minima and tops given here were then relaxed in r²SCAN+rVV10, with every atom free and the cell fixed, the tops by a climbing elastic band. The atom was also dropped into the widest channel in r²SCAN+rVV10 itself. The path is the lowest over all those hops, which may be joined through copies by symmetry. Hops that looked far lower than the highest weren't climbed. No path was tried on which the atom stays behind in place of one of the sheet's, so a lower route may exist.", "lab_check": "The barriers are unchecked, as we found no measured one for a metal's passage through a known opening. Against related measurements, mostly on supported sheets or bulk crystals, r²SCAN+rVV10 missed two of our marks. Taking a top under the free atom's energy plus 0.3 eV as passable, it gave 4 of 5 reported outcomes (3 of them inferred with DFT's help), but not the only one that was blocked, Au at bilayer silica. For K on graphene it gave a binding 46% (0.46 eV) stronger, and a height just over 7% lower, than those on graphite, against marks of 25% and 7%. It met our marks on 6 bond lengths in graphene's holes (1.2% off on average; 4 are EXAFS fits of N-doped carbon powders) and on adatoms' sites and magnetism (5 of 6 right, but not Co's site).", "known_errors": "The search can miss a lower path or minimum. A second one, with other random starts and twice the effort, moved 5 of 58 random cases' barriers by over 0.1 eV: one down by 0.4 eV (53%), and four up by 8 to 14%. Another learned potential led DFT to a barrier over 0.1 eV lower in 2 of 27 (by 4 to 5%), and to such a deeper minimum in 1 of 28 (by 7% of its binding). Cells about twice as large moved 10 barriers by 0.05 eV on average (1.5% of their mean, but 45% of the smallest), and their binding energies by up to 7%, though the cases that depend most on the k-mesh weren't among them. In 4 cases VASP, on the same structures, differed by up to 0.02 eV in the barrier (at most 8%) and up to 0.13 eV in the binding energy (29% of that one).", "definitions": "A minimum counts if the guest has pulled none of the sheet's atoms from its place and lies within 3.1 Å of the defect's axis, or else only where no other was found. A landing is the lowest such one that an atom dropped from that side relaxed into, which can lie within the sheet, or at which the proposed paths stopped at over 0.5 Å from the middle on that side, if the way from there has the same top. A barrier is the path's top over that landing, so it leaves out the energy to get away again afterwards. The binding energy is the free atom's and the empty sheet's, less that of the deepest minimum that counts, which needn't lie on the path. A height is over the sheet's middle plane, as that lies about the atom. The solid metal is hcp Y.", "doubts": ["Some of these results are doubtful; see the notes after them."], "empty_sheet": {"cell": "C70", "unstrained_lattice_constant_A": 2.455, "faces_are_alike": true, "widest_straight_channel_radius_to_the_nuclei_A": 1.59, "buckling_A": 0.01, "cell_moment_muB": {"r²SCAN+rVV10": 0.0, "HSE06+rVV10": 0.0, "rev-vdW-DF2": 0.0, "RPBE": 0.0}, "about_the_moments": "On the finer k-mesh r²SCAN+rVV10 gives the cell 0.72 μB, so these moments, and the splitting of any levels, come partly from the coarser one.", "work_function_of_the_upper_face_eV": 4.74, "about": "This is the lowest form that was found from starts near the plain cut. One whose atoms have hopped to other sites could be lower."}, "free_atom_moment_muB": {"r²SCAN+rVV10": 1.0, "HSE06+rVV10": 1.0, "rev-vdW-DF2": 1.0, "RPBE": 1.0}, "energies": {"barrier_from_above_eV": {"r²SCAN+rVV10": 6.23, "HSE06+rVV10": 6.57, "rev-vdW-DF2": 6.12, "RPBE": 6.05}, "binding_energy_eV": {"r²SCAN+rVV10": 4.18, "HSE06+rVV10": 4.41, "rev-vdW-DF2": 3.95, "RPBE": 3.23}, "top_over_the_free_atom_eV": {"r²SCAN+rVV10": 2.05, "HSE06+rVV10": 2.17, "rev-vdW-DF2": 2.18, "RPBE": 2.82}, "deepest_minimum_over_the_solid_metal_eV": {"r²SCAN+rVV10": 0.16}, "top_over_the_solid_metal_eV": {"r²SCAN+rVV10": 6.38}, "deepest_minimum_over_an_adatom_on_the_perfect_sheet_eV": {"r²SCAN+rVV10": -2.43, "HSE06+rVV10": -2.71, "rev-vdW-DF2": -2.25, "RPBE": -2.28}, "top_over_an_adatom_on_the_perfect_sheet_eV": {"r²SCAN+rVV10": 3.8, "HSE06+rVV10": 3.86, "rev-vdW-DF2": 3.87, "RPBE": 3.77}}, "agreement": {"barrier_from_above": "The 4 functionals span 0.52 eV (8% of r²SCAN+rVV10's value), and agree on the sign.", "binding_energy": "The 4 functionals span 1.18 eV (28% of r²SCAN+rVV10's value), and agree on the sign.", "top_over_the_free_atom": "The 4 functionals span 0.77 eV (38% of r²SCAN+rVV10's value), and agree on the sign."}, "rates": {"about": "log₁₀ of the passages a second of an atom at the upper landing, by Arrhenius's law with an assumed, and not calculated, attempt frequency of 10¹³ per second. It leaves out getting away on the far side, and the atom's leaving by easier ways.", "at_100_C": {"r²SCAN+rVV10": -71.1, "HSE06+rVV10": -75.7, "rev-vdW-DF2": -69.7, "RPBE": -68.7, "spread_in_decades": 7.0}, "at_400_C": {"r²SCAN+rVV10": -33.6, "HSE06+rVV10": -36.2, "rev-vdW-DF2": -32.8, "RPBE": -32.3, "spread_in_decades": 3.9}}, "landing_from_above": {"height_A": 1.79, "nearest_neighbours_A": {"C": [2.42, 2.42, 2.46, 2.46, 2.54, 2.58, 2.58]}, "guest_hirshfeld_moment_muB": 0.47, "guest_bader_charge_e": 1.7, "largest_move_of_a_sheet_atom_A": 0.09, "cell_moment_muB": {"r²SCAN+rVV10": 0.0, "HSE06+rVV10": 1.0, "rev-vdW-DF2": 0.76, "RPBE": 0.94}, "about_the_moments": "On the finer k-mesh r²SCAN+rVV10 gives the cell 1.0 μB, so these moments, and the splitting of any levels, come partly from the coarser one.", "work_function_of_the_upper_face_eV": 3.32}, "top_of_the_path": {"height_A": -0.08, "nearest_neighbours_A": {"C": [2.1, 2.22, 2.34, 2.38, 2.52, 2.56]}, "guest_hirshfeld_moment_muB": 0.01, "guest_bader_charge_e": 1.9, "sheet_bonds_opened": ["C–C from 1.52 to 3.25 Å", "C–C from 1.49 to 3.96 Å"], "largest_move_of_a_sheet_atom_A": 2.15, "cell_moment_muB": {"r²SCAN+rVV10": 0.0, "HSE06+rVV10": 1.0, "rev-vdW-DF2": 0.0, "RPBE": 0.0}, "about_the_moments": "On the finer k-mesh r²SCAN+rVV10 gives the cell 0.74 μB, so these moments, and the splitting of any levels, come partly from the coarser one.", "work_function_of_the_upper_face_eV": 4.66, "energy_of_bending_the_sheet_alone_eV": 10.48}, "path": {"about": "From above to below, in r²SCAN+rVV10, without the finer mesh. Energies count from the landing from above, and the images' include the smearing's entropy.", "steps": [{"minimum_eV": 0.0, "height_A": 1.79, "nearest_neighbours_A": {"C": [2.42, 2.42, 2.46, 2.46, 2.54, 2.58, 2.58]}}, {"hop": "climbed", "top_eV": 6.21, "images_height_A": [1.79, 2.06, 1.97, 1.59, 1.41, -0.08, -1.55, -1.81, -1.79], "images_eV": [0.0, 0.38, 0.43, 3.59, 3.95, 6.21, 3.62, 0.37, 0.0], "images_cell_moment_muB": [1.0, 1.0, 1.0, 1.0, 0.9, 0.0, 1.0, 1.0, 1.0]}, {"minimum_eV": 0.0, "height_A": -1.79, "nearest_neighbours_A": {"C": [2.42, 2.42, 2.46, 2.46, 2.54, 2.58, 2.58]}}], "crosses_this_far_from_the_axis_A": 0.8}, "structures": {"about": "Cartesian positions in Å, from r²SCAN+rVV10, of the guest and of 24 of the sheet's atoms about its way.", "cell": [[14.728, 0.0, 0.0], [-7.364, 12.755, 0.0], [0.0, 0.0, 14.0]], "empty": ["C -1.27 3.60 0.00", "C -0.17 2.70 0.00", "C 2.36 -2.65 0.00", "C 3.62 -3.43 0.00", "C 2.42 -1.20 0.00", "C 2.42 1.20 0.00", "C 3.75 0.69 0.00", "C 1.12 3.37 0.00", "C 2.36 2.65 0.00", "C 3.75 -0.70 0.00", "C -3.47 0.72 0.00", "C -2.48 -2.90 0.00", "C -1.27 -3.59 0.00", "C -3.48 -0.72 0.00", "C -2.25 -1.50 0.00", "C -2.25 1.50 0.00", "C -2.48 2.90 0.00", "C 1.16 -4.84 0.00", "C -0.17 -2.70 0.00", "C 1.12 -3.37 0.00", "C 0.00 0.00 0.00", "C 1.49 0.00 0.00", "C -0.74 1.29 0.00", "C -0.74 -1.29 0.00"], "landing_from_above": ["Y 0.88 -1.53 1.74", "C -1.27 3.60 0.02", "C -0.17 2.71 0.02", "C 2.37 -2.66 -0.05", "C 3.63 -3.43 0.00", "C 2.44 -1.19 -0.09", "C 2.45 1.22 -0.02", "C 3.77 0.71 -0.01", "C 1.12 3.37 0.01", "C 2.37 2.66 0.00", "C 3.77 -0.68 -0.02", "C -3.48 0.72 0.01", "C -2.49 -2.91 -0.01", "C -1.30 -3.61 -0.03", "C -3.49 -0.72 0.00", "C -2.28 -1.51 -0.02", "C -2.26 1.50 0.02", "C -2.48 2.90 0.02", "C 1.16 -4.86 -0.01", "C -0.19 -2.71 -0.09", "C 1.12 -3.38 -0.05", "C -0.01 0.02 -0.06", "C 1.50 0.02 -0.06", "C -0.75 1.30 0.01", "C -0.77 -1.29 -0.07"], "top_of_the_path": ["Y 0.31 -0.75 -0.30", "C -1.28 3.60 0.00", "C -0.21 2.73 -0.35", "C 2.44 -2.69 0.57", "C 3.68 -3.46 0.43", "C 2.59 -1.21 0.68", "C 2.57 1.20 0.46", "C 3.89 0.67 0.29", "C 1.14 3.32 -0.14", "C 2.40 2.63 0.12", "C 3.89 -0.72 0.40", "C -3.56 0.74 -0.34", "C -2.43 -2.90 -0.54", "C -1.22 -3.60 -0.18", "C -3.63 -0.70 -0.52", "C -2.47 -1.49 -0.91", "C -2.37 1.58 -0.28", "C -2.51 2.92 0.04", "C 1.22 -4.93 0.32", "C -0.06 -2.88 0.17", "C 1.19 -3.49 0.41", "C -1.07 0.48 -1.79", "C 1.78 0.11 0.93", "C -0.94 1.45 -0.70", "C -1.60 -0.68 -1.65"]}, "notes_on_the_results": {"doubts": ["A fresh run at the landing from above ended 0.06 eV over the relaxation's electronic state. The lower energy is given, and the other runs there started from the fresh one."]}, "run_times": ["relaxation with r²SCAN+rVV10 in our DFT code (2 atoms): 4 s on 8 vCPUs (AMD EPYC).", "starting structures, relaxed by the learned potential PET-MAD-S 1.6 (70 atoms): 69 s on 4 vCPUs (AMD EPYC).", "r²SCAN+rVV10 relaxations in our DFT code, with searches for lower electronic states, 9 runs (70 to 71 atoms): 52 to 617 s each on 16 vCPUs (AMD EPYC, Intel Xeon).", "a search for resting places and paths, by the learned potential PET-MAD-S 1.6 (71 atoms): 696 s on 8 vCPUs (AMD EPYC).", "r²SCAN+rVV10 climbing elastic band in our DFT code, with a search for lower electronic states at its top (71 atoms): 3,166 s on 16 vCPUs (AMD EPYC 9755).", "single points in our DFT code, with searches for lower electronic states, by r²SCAN+rVV10, rev-vdW-DF2, RPBE, 4 runs (1 to 71 atoms): 76 to 569 s each on 16 vCPUs (AMD EPYC, Intel Xeon).", "HSE06+rVV10 single point in our DFT code, started from r²SCAN+rVV10's, with searches for lower electronic states, 2 runs (71 atoms): 28 to 34 s each on one H100.", "single points in our DFT code, with searches for lower electronic states, by r²SCAN+rVV10 (70 atoms): 237 s on 16 vCPUs (Intel Xeon).", "HSE06+rVV10 single point in our DFT code, started from r²SCAN+rVV10's, with searches for lower electronic states, 2 runs (1 to 70 atoms): 21 to 22 s each on one H200.", "r²SCAN+rVV10 relaxation of the solid metal in our DFT code (2 atoms): 37 s on 8 vCPUs (AMD EPYC)."]}